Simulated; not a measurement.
{"series": "Capture at the levels of N_i–N_i in 4H-SiC", "what_changes": "the charge", "about": "These values are gathered from the members' own records, and the series may have further members that aren't given here. A pair of members is compared in the methods that have both. The methods disagree on it if two put it in opposite orders, each by more than any stated margin, and it's otherwise too close to tell if one is within that margin. Signs are counted likewise. A percentage is null where the mean size is within the margin. Agreement between methods doesn't show that they're right.", "quantities": [{"quantity": "the level above the valence band, in eV", "methods_and_checks": ["DFT, in supercells of 120 to 224 sites, with the screened hybrid HSE06, r²SCAN with 1/ε∞ of exact exchange (DD-r²SCAN), the middle-range hybrid HISS and plain r²SCAN. Each has its own band edges and its own curves, along the line between the two charges' minima. A small v is a vacancy. HSE06's levels passed their lab check, missing 55 measured ones, mostly in Si, Ge and GaN, by 0.13 eV on average (10% of the gap), while HISS's and r²SCAN's failed it. HSE06's differences within a host missed by 0.14 eV, nearly their own mean size, its only three in oxides were about 0.4 eV too shallow, and no gate oxide or silicon nitride was checked."], "members": [{"member": "(+1/0)", "note": "+1 is never the stable charge.", "HSE06": 1.21, "DD-r²SCAN": 1.37, "HISS": 1.38, "r²SCAN": 0.94}, {"member": "(-1/-2)", "note": "-1 is never the stable charge.", "HSE06": 2.18, "DD-r²SCAN": 2.32, "HISS": 2.4, "r²SCAN": 1.86}], "agreement": {"margin": 0.03, "all methods": {"on_each_member's_sign": {"disagree": 0}, "on_each_pair's_order": {"disagree": 0}}, "DD-r²SCAN against HSE06": {"on_each_member's_sign": {"disagree": 0}, "on_each_pair's_order": {"disagree": 0}, "mean_difference": 0.15, "mean_absolute_difference_as_percent_of_the_mean_size": 8.8, "mean_absolute_difference_in_changes_between_members_as_percent_of_their_mean_size": 2.1}, "HISS against HSE06": {"on_each_member's_sign": {"disagree": 0}, "on_each_pair's_order": {"disagree": 0}, "mean_difference": 0.195, "mean_absolute_difference_as_percent_of_the_mean_size": 11.5, "mean_absolute_difference_in_changes_between_members_as_percent_of_their_mean_size": 5.2}, "r²SCAN against HSE06": {"on_each_member's_sign": {"disagree": 0}, "on_each_pair's_order": {"disagree": 0}, "mean_difference": -0.295, "mean_absolute_difference_as_percent_of_the_mean_size": 17.4, "mean_absolute_difference_in_changes_between_members_as_percent_of_their_mean_size": 5.2}}}, {"quantity": "the mean of the two charges' relaxation energies, in eV", "methods_and_checks": ["DFT, in supercells of 120 to 224 sites, with the screened hybrid HSE06, r²SCAN with 1/ε∞ of exact exchange (DD-r²SCAN), the middle-range hybrid HISS and plain r²SCAN. Each has its own band edges and its own curves, along the line between the two charges' minima. A small v is a vacancy. These missed their lab check: 20 in HSE06, mostly in GaN, were too large by 0.17 eV on average (53% of their mean), as an offset and not a factor, though changes within a host were good to 28%."], "members": [{"member": "(+1/0)", "note": "+1 is never the stable charge.", "HSE06": 0.51, "DD-r²SCAN": 0.5, "HISS": 0.54, "r²SCAN": 0.46}, {"member": "(-1/-2)", "note": "-1 is never the stable charge.", "HSE06": 0.55, "DD-r²SCAN": 0.57, "HISS": 0.69, "r²SCAN": 0.47}], "agreement": {"margin": 0.03, "all methods": {"on_each_member's_sign": {"disagree": 0}, "on_each_pair's_order": {"agree": 0, "disagree": 0}}, "DD-r²SCAN against HSE06": {"on_each_member's_sign": {"disagree": 0}, "on_each_pair's_order": {"disagree": 0}, "mean_difference": 0.005, "mean_absolute_difference_as_percent_of_the_mean_size": 2.8, "mean_absolute_difference_in_changes_between_members_as_percent_of_their_mean_size": 75.0}, "HISS against HSE06": {"on_each_member's_sign": {"disagree": 0}, "on_each_pair's_order": {"disagree": 0}, "mean_difference": 0.085, "mean_absolute_difference_as_percent_of_the_mean_size": 16.0, "mean_absolute_difference_in_changes_between_members_as_percent_of_their_mean_size": 275.0}, "r²SCAN against HSE06": {"on_each_member's_sign": {"disagree": 0}, "on_each_pair's_order": {"agree": 0, "disagree": 0}, "mean_difference": -0.065, "mean_absolute_difference_as_percent_of_the_mean_size": 12.3, "mean_absolute_difference_in_changes_between_members_as_percent_of_their_mean_size": 75.0}}}, {"quantity": "the classical barrier to capturing an electron, in eV, where the level is in the gap and the curves give one under 2.5", "methods_and_checks": ["DFT, in supercells of 120 to 224 sites, with the screened hybrid HSE06, r²SCAN with 1/ε∞ of exact exchange (DD-r²SCAN), the middle-range hybrid HISS and plain r²SCAN. Each has its own band edges and its own curves, along the line between the two charges' minima. A small v is a vacancy. These missed their lab check: half of 16 in HSE06 were 0.12 to 2.3 eV where the measured activation energy is under 0.09, so a high one doesn't show that the real capture is slow."], "members": [{"member": "(+1/0)", "note": "+1 is never the stable charge."}, {"member": "(-1/-2)", "note": "-1 is never the stable charge.", "HSE06": 0.06, "r²SCAN": 0.03}]}, {"quantity": "the classical barrier to capturing a hole, in eV, where the level is in the gap and the curves give one under 2.5", "methods_and_checks": ["DFT, in supercells of 120 to 224 sites, with the screened hybrid HSE06, r²SCAN with 1/ε∞ of exact exchange (DD-r²SCAN), the middle-range hybrid HISS and plain r²SCAN. Each has its own band edges and its own curves, along the line between the two charges' minima. A small v is a vacancy. These missed their lab check: half of 16 in HSE06 were 0.12 to 2.3 eV where the measured activation energy is under 0.09, so a high one doesn't show that the real capture is slow."], "members": [{"member": "(+1/0)", "note": "+1 is never the stable charge. HSE06's rests on an extended curve."}, {"member": "(-1/-2)", "note": "-1 is never the stable charge. HSE06's is not found, as too few points count. r²SCAN's rests on an extended curve."}]}]}